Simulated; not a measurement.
{"material": "amorphous Zr₀.₇Si₀.₃O₁.₇₁N₀.₁₉ on GaN", "family": "amorphous insulators on GaN and silicon carbide", "design": {"channel": "GaN", "host": "Zr", "guest": "Si", "share": 0.3, "nitrogen": 0.1}, "what": "one periodic stack of amorphous Zr₀.₇Si₀.₃O₁.₇₁N₀.₁₉ and GaN(0001), with two interfaces", "formula": "Ga120Zr26H18N128O71Si11", "method": "Quenched from the melt with the learned potential PET-MAD, and partly relaxed in r²SCAN with the channel's inner planes held. The barriers use this stack's line-up, HSE06 edges for the channel, and dielectric-dependent PBE0 edges for the vibrating glass. The channel is two mirrored halves, whose backs are capped with hydrogen and face each other across a gap.", "check_against_measurements": {"summary": "Barriers for holes were compared with 18 photoemission values from three groups, mostly of simple oxides on GaN. A change of insulator within one group's values was 0.63 eV off, against 1.03 eV for predicting no change, but among the metal oxides alone it was hardly better than predicting no change. Barriers for electrons failed the same check (1.6 eV off, no better than no change), and oxynitrides, the interface's own dipole and the other properties are unchecked.", "properties": {"barrier for holes": {"bar": "missed, with an error in a change of 0.63 eV, where 0.5 was allowed and predicting no change gives 1.03", "least_change_taken_as_resolved": "0.65 eV"}}, "failed": {"barrier for electrons": "an error in a change of 1.63 eV, against a bar of 0.50 and 1.60 for predicting no change"}}, "known_limit": "Against 12 measured cases on GaN and SiC, ten of this method's conduction edges were within about 0.8 eV, as often high as low. MgO's was about 3 eV too low, and that of an oxide of Al and Ti 1.5 eV too high. So a change in the barrier for electrons between insulators was no better than predicting none.", "caveats": ["By our own rule, a cell is partly crystallised if its cations' strongest Bragg peak is over half a perfect crystal's. Glassy ones have 0.15 to 0.4 of it, and some lie between.", "The hybrid's gaps of these glasses can miss those of real films by about 2 eV either way. Silica's is 9.9 eV against a measured 8.9 (Afanas'ev and Stesmans, 2000), and MgO's barriers on GaN are 2.3 eV for holes and 0.1 for electrons, against a measured 1.2 and 2.8 (Supardan and colleagues, 2019)."], "against_photoemission": "This very pair wasn't compared. In the check's ZrO₂ on GaN, the insulator's conduction edge over the channel's valence edge is 0.32 eV below one group's measured value, and the barrier for holes is 0.75 eV above one group's measured value. Nitrogen moves the valence edge, and this design may miss by another amount.", "quench_ps": 13.8, "partly_crystallised": false, "strongest_bragg_peak_of_the_cations": 0.258, "barriers_ev": {"electrons": 1.442, "holes": 1.085}, "r2scan_gap_at_one_k_point_ev": 2.3, "largest_force_left_ev_angstrom": 0.081, "structure_from_learned_potential": {"lattice_angstrom": [[9.567, 5.524, 0.0], [-9.567, 5.524, 0.0], [0.0, 0.0, 44.489]], "sites_fractional": [["Ga", 0.0012, 0.5015, 0.6322], ["Ga", 0.1633, 0.8375, 0.6312], ["Ga", 0.998, 0.9959, 0.6303], ["Ga", 0.1694, 0.3363, 0.6304], ["Ga", 0.3346, 0.6697, 0.626], ["Ga", 0.344, 0.1668, 0.6281], ["Ga", 0.4972, 0.495, 0.6307], ["Ga", 0.6626, 0.8325, 0.6325], ["Ga", 0.4958, 0.9969, 0.6318], ["Ga", 0.6693, 0.3365, 0.6322], ["Ga", 0.8382, 0.6696, 0.6315], ["Ga", 0.8314, 0.1633, 0.6313], ["N", 0.1635, 0.6692, 0.6165], ["N", 0.3322, 0.9931, 0.6149], ["N", 0.1698, 0.1668, 0.6184], ["N", 0.334, 0.4998, 0.615], ["N", 0.5038, 0.8374, 0.6153], ["N", 0.5072, 0.3371, 0.6148], ["N", 0.6662, 0.6663, 0.6189], ["N", 0.8314, 0.9975, 0.6167], ["N", 0.6644, 0.1653, 0.618], ["N", 0.8361, 0.5016, 0.6168], ["N", 0.9991, 0.8341, 0.6149], ["N", 0.9994, 0.3321, 0.6177], ["Ga", 0.165, 0.6673, 0.5724], ["Ga", 0.3332, 0.9979, 0.5718], ["Ga", 0.1669, 0.1664, 0.5728], ["Ga", 0.3338, 0.4994, 0.5716], ["Ga", 0.5018, 0.8353, 0.5719], ["Ga", 0.502, 0.3344, 0.5718], ["Ga", 0.667, 0.667, 0.5734], ["Ga", 0.8326, 0.9993, 0.5727], ["Ga", 0.6658, 0.1665, 0.5733], ["Ga", 0.8336, 0.5002, 0.5729], ["Ga", 0.0, 0.8332, 0.5719], ["Ga", 0.9996, 0.3334, 0.5729], ["N", 0.0, 0.5, 0.5579], ["N", 0.1667, 0.8333, 0.5579], ["N", 0.0, 0.0, 0.5579], ["N", 0.1667, 0.3333, 0.5579], ["N", 0.3333, 0.6667, 0.5579], ["N", 0.3333, 0.1667, 0.5579], ["N", 0.5, 0.5, 0.5579], ["N", 0.6667, 0.8333, 0.5579], ["N", 0.5, 0.0, 0.5579], ["N", 0.6667, 0.3333, 0.5579], ["N", 0.8333, 0.6667, 0.5579], ["N", 0.8333, 0.1667, 0.5579], ["Ga", 0.0, 0.5, 0.5139], ["Ga", 0.1667, 0.8333, 0.5139], ["Ga", 0.0, 0.0, 0.5139], ["Ga", 0.1667, 0.3333, 0.5139], ["Ga", 0.3333, 0.6667, 0.5139], ["Ga", 0.3333, 0.1667, 0.5139], ["Ga", 0.5, 0.5, 0.5139], ["Ga", 0.6667, 0.8333, 0.5139], ["Ga", 0.5, 0.0, 0.5139], ["Ga", 0.6667, 0.3333, 0.5139], ["Ga", 0.8333, 0.6667, 0.5139], ["Ga", 0.8333, 0.1667, 0.5139], ["N", 0.1667, 0.6667, 0.4995], ["N", 0.3333, 1.0, 0.4995], ["N", 0.1667, 0.1667, 0.4995], ["N", 0.3333, 0.5, 0.4995], ["N", 0.5, 0.8333, 0.4995], ["N", 0.5, 0.3333, 0.4995], ["N", 0.6667, 0.6667, 0.4995], ["N", 0.8333, 1.0, 0.4995], ["N", 0.6667, 0.1667, 0.4995], ["N", 0.8333, 0.5, 0.4995], ["N", 0.0, 0.8333, 0.4995], ["N", 1.0, 0.3333, 0.4995], ["Ga", 0.1667, 0.6667, 0.4555], ["Ga", 0.3333, 1.0, 0.4555], ["Ga", 0.1667, 0.1667, 0.4555], ["Ga", 0.3333, 0.5, 0.4555], ["Ga", 0.5, 0.8333, 0.4555], ["Ga", 0.5, 0.3333, 0.4555], ["Ga", 0.6667, 0.6667, 0.4555], ["Ga", 0.8333, 1.0, 0.4555], ["Ga", 0.6667, 0.1667, 0.4555], ["Ga", 0.8333, 0.5, 0.4555], ["Ga", 0.0, 0.8333, 0.4555], ["Ga", 1.0, 0.3333, 0.4555], ["N", 0.0, 0.5, 0.4411], ["N", 0.1667, 0.8333, 0.4411], ["N", 0.0, 0.0, 0.4411], ["N", 0.1667, 0.3333, 0.4411], ["N", 0.3333, 0.6667, 0.4411], ["N", 0.3333, 0.1667, 0.4411], ["N", 0.5, 0.5, 0.4411], ["N", 0.6667, 0.8333, 0.4411], ["N", 0.5, 0.0, 0.4411], ["N", 0.6667, 0.3333, 0.4411], ["N", 0.8333, 0.6667, 0.4411], ["N", 0.8333, 0.1667, 0.4411], ["Ga", 0.0, 0.5, 0.3972], ["Ga", 0.1667, 0.8333, 0.3972], ["Ga", 0.0, 0.0, 0.3972], ["Ga", 0.1667, 0.3333, 0.3972], ["Ga", 0.3333, 0.6667, 0.3972], ["Ga", 0.3333, 0.1667, 0.3972], ["Ga", 0.5, 0.5, 0.3972], ["Ga", 0.6667, 0.8333, 0.3972], ["Ga", 0.5, 0.0, 0.3972], ["Ga", 0.6667, 0.3333, 0.3972], ["Ga", 0.8333, 0.6667, 0.3972], ["Ga", 0.8333, 0.1667, 0.3972], ["N", 0.1667, 0.6667, 0.3828], ["N", 0.3333, 1.0, 0.3828], ["N", 0.1667, 0.1667, 0.3828], ["N", 0.3333, 0.5, 0.3828], ["N", 0.5, 0.8333, 0.3828], ["N", 0.5, 0.3333, 0.3828], ["N", 0.6667, 0.6667, 0.3828], ["N", 0.8333, 1.0, 0.3828], ["N", 0.6667, 0.1667, 0.3828], ["N", 0.8333, 0.5, 0.3828], ["N", 0.0, 0.8333, 0.3828], ["N", 1.0, 0.3333, 0.3828], ["H", 0.3333, 1.0, 0.3598], ["H", 0.1667, 0.1667, 0.3598], ["H", 0.3333, 0.5, 0.3598], ["H", 0.5, 0.8333, 0.3598], ["H", 0.6667, 0.6667, 0.3598], ["H", 0.6667, 0.1667, 0.3598], ["H", 0.8333, 0.5, 0.3598], ["H", 0.0, 0.8333, 0.3598], ["H", 1.0, 0.3333, 0.3598], ["Ga", 0.0026, 0.5024, 0.0011], ["Ga", 0.168, 0.8345, 0.0039], ["Ga", 0.0031, 0.0035, 0.9998], ["Ga", 0.1679, 0.3368, 0.0009], ["Ga", 0.3381, 0.6706, 0.9997], ["Ga", 0.3335, 0.167, 0.9995], ["Ga", 0.5014, 0.506, 0.9977], ["Ga", 0.6724, 0.8379, 0.9971], ["Ga", 0.5007, 0.002, 0.0009], ["Ga", 0.6656, 0.3397, 0.9973], ["Ga", 0.8373, 0.6716, 0.9951], ["Ga", 0.836, 0.1716, 0.0012], ["N", 0.1696, 0.6658, 0.0152], ["N", 0.3362, 0.002, 0.0156], ["N", 0.1681, 0.1692, 0.014], ["N", 0.336, 0.5025, 0.0141], ["N", 0.5071, 0.8382, 0.014], ["N", 0.4986, 0.3372, 0.0132], ["N", 0.6716, 0.6706, 0.0123], ["N", 0.8352, 0.0044, 0.0142], ["N", 0.6674, 0.1729, 0.0131], ["N", 0.8355, 0.5058, 0.0124], ["N", 0.9988, 0.8337, 0.0144], ["N", 0.0001, 0.3366, 0.0157], ["Ga", 0.1674, 0.6658, 0.0588], ["Ga", 0.3343, 0.0009, 0.059], ["Ga", 0.1668, 0.1666, 0.058], ["Ga", 0.3345, 0.5004, 0.0579], ["Ga", 0.5017, 0.8339, 0.0579], ["Ga", 0.4999, 0.3343, 0.0573], ["Ga", 0.6679, 0.6674, 0.0569], ["Ga", 0.8331, 0.9999, 0.058], ["Ga", 0.6668, 0.1682, 0.0578], ["Ga", 0.8332, 0.5014, 0.0572], ["Ga", 0.9982, 0.8325, 0.0581], ["Ga", 0.0001, 0.3337, 0.0589], ["N", 0.0, 0.5, 0.0728], ["N", 0.1667, 0.8333, 0.0728], ["N", 0.0, 0.0, 0.0728], ["N", 0.1667, 0.3333, 0.0728], ["N", 0.3333, 0.6667, 0.0728], ["N", 0.3333, 0.1667, 0.0728], ["N", 0.5, 0.5, 0.0728], ["N", 0.6667, 0.8333, 0.0728], ["N", 0.5, 0.0, 0.0728], ["N", 0.6667, 0.3333, 0.0728], ["N", 0.8333, 0.6667, 0.0728], ["N", 0.8333, 0.1667, 0.0728], ["Ga", 0.0, 0.5, 0.1168], ["Ga", 0.1667, 0.8333, 0.1168], ["Ga", 0.0, 0.0, 0.1168], ["Ga", 0.1667, 0.3333, 0.1168], ["Ga", 0.3333, 0.6667, 0.1168], ["Ga", 0.3333, 0.1667, 0.1168], ["Ga", 0.5, 0.5, 0.1168], ["Ga", 0.6667, 0.8333, 0.1168], ["Ga", 0.5, 0.0, 0.1168], ["Ga", 0.6667, 0.3333, 0.1168], ["Ga", 0.8333, 0.6667, 0.1168], ["Ga", 0.8333, 0.1667, 0.1168], ["N", 0.1667, 0.6667, 0.1311], ["N", 0.3333, 1.0, 0.1311], ["N", 0.1667, 0.1667, 0.1311], ["N", 0.3333, 0.5, 0.1311], ["N", 0.5, 0.8333, 0.1311], ["N", 0.5, 0.3333, 0.1311], ["N", 0.6667, 0.6667, 0.1311], ["N", 0.8333, 1.0, 0.1311], ["N", 0.6667, 0.1667, 0.1311], ["N", 0.8333, 0.5, 0.1311], ["N", 0.0, 0.8333, 0.1311], ["N", 1.0, 0.3333, 0.1311], ["Ga", 0.1667, 0.6667, 0.1751], ["Ga", 0.3333, 1.0, 0.1751], ["Ga", 0.1667, 0.1667, 0.1751], ["Ga", 0.3333, 0.5, 0.1751], ["Ga", 0.5, 0.8333, 0.1751], ["Ga", 0.5, 0.3333, 0.1751], ["Ga", 0.6667, 0.6667, 0.1751], ["Ga", 0.8333, 1.0, 0.1751], ["Ga", 0.6667, 0.1667, 0.1751], ["Ga", 0.8333, 0.5, 0.1751], ["Ga", 0.0, 0.8333, 0.1751], ["Ga", 1.0, 0.3333, 0.1751], ["N", 0.0, 0.5, 0.1895], ["N", 0.1667, 0.8333, 0.1895], ["N", 0.0, 0.0, 0.1895], ["N", 0.1667, 0.3333, 0.1895], ["N", 0.3333, 0.6667, 0.1895], ["N", 0.3333, 0.1667, 0.1895], ["N", 0.5, 0.5, 0.1895], ["N", 0.6667, 0.8333, 0.1895], ["N", 0.5, 0.0, 0.1895], ["N", 0.6667, 0.3333, 0.1895], ["N", 0.8333, 0.6667, 0.1895], ["N", 0.8333, 0.1667, 0.1895], ["Ga", 0.0, 0.5, 0.2335], ["Ga", 0.1667, 0.8333, 0.2335], ["Ga", 0.0, 0.0, 0.2335], ["Ga", 0.1667, 0.3333, 0.2335], ["Ga", 0.3333, 0.6667, 0.2335], ["Ga", 0.3333, 0.1667, 0.2335], ["Ga", 0.5, 0.5, 0.2335], ["Ga", 0.6667, 0.8333, 0.2335], ["Ga", 0.5, 0.0, 0.2335], ["Ga", 0.6667, 0.3333, 0.2335], ["Ga", 0.8333, 0.6667, 0.2335], ["Ga", 0.8333, 0.1667, 0.2335], ["N", 0.1667, 0.6667, 0.2479], ["N", 0.3333, 1.0, 0.2479], ["N", 0.1667, 0.1667, 0.2479], ["N", 0.3333, 0.5, 0.2479], ["N", 0.5, 0.8333, 0.2479], ["N", 0.5, 0.3333, 0.2479], ["N", 0.6667, 0.6667, 0.2479], ["N", 0.8333, 1.0, 0.2479], ["N", 0.6667, 0.1667, 0.2479], ["N", 0.8333, 0.5, 0.2479], ["N", 0.0, 0.8333, 0.2479], ["N", 1.0, 0.3333, 0.2479], ["H", 0.3333, 1.0, 0.2708], ["H", 0.1667, 0.1667, 0.2708], ["H", 0.3333, 0.5, 0.2708], ["H", 0.5, 0.8333, 0.2708], ["H", 0.6667, 0.6667, 0.2708], ["H", 0.6667, 0.1667, 0.2708], ["H", 0.8333, 0.5, 0.2708], ["H", 0.0, 0.8333, 0.2708], ["H", 1.0, 0.3333, 0.2708], ["O", 0.6323, 0.6599, 0.9], ["Zr", 0.0393, 0.6806, 0.9329], ["O", 0.8503, 0.1989, 0.9583], ["O", 0.5886, 0.6796, 0.7383], ["Zr", 0.3188, 0.9844, 0.9345], ["O", 0.7173, 0.4182, 0.8933], ["O", 0.4377, 0.0881, 0.8996], ["Zr", 0.1585, 0.8577, 0.8302], ["O", 0.3497, 0.6867, 0.6665], ["O", 0.9599, 0.9559, 0.6713], ["O", 0.3184, 0.6487, 0.8308], ["O", 0.7577, 0.9302, 0.7754], ["Si", 0.4414, 0.6097, 0.828], ["O", 0.1722, 0.8145, 0.963], ["Zr", 0.0758, 0.1641, 0.8234], ["N", 0.5039, 0.164, 0.7235], ["O", 0.9812, 0.1706, 0.7301], ["Zr", 0.6018, 0.2155, 0.878], ["O", 0.5793, 0.2975, 0.7843], ["O", 0.0319, 0.5118, 0.6742], ["O", 0.3129, 0.5473, 0.8939], ["O", 0.9855, 0.9811, 0.959], ["Zr", 0.3997, 0.6164, 0.7536], ["Zr", 0.6311, 0.4867, 0.9271], ["O", 0.0805, 0.9599, 0.8553], ["N", 0.1709, 0.5496, 0.7449], ["Zr", 0.7475, 0.801, 0.8669], ["Si", 0.628, 0.9452, 0.7621], ["O", 0.8409, 0.3203, 0.7227], ["O", 0.8458, 0.6935, 0.8696], ["O", 0.7138, 0.5382, 0.7212], ["Zr", 0.8699, 0.5371, 0.8609], ["O", 0.558, 0.2968, 0.8403], ["O", 0.8933, 0.9158, 0.9044], ["O", 0.0102, 0.3244, 0.911], ["N", 0.0315, 0.7193, 0.7161], ["Zr", 0.2136, 0.5583, 0.6953], ["O", 0.5556, 0.8588, 0.904], ["O", 0.9192, 0.5296, 0.7588], ["N", 0.8062, 0.7049, 0.7708], ["O", 0.8887, 0.6854, 0.6715], ["Si", 0.001, 0.3373, 0.9467], ["O", 0.3211, 0.1255, 0.9596], ["O", 0.2783, 0.227, 0.7092], ["O", 0.3278, 0.9329, 0.801], ["O", 0.3969, 0.7482, 0.7174], ["O", 0.1974, 0.3714, 0.6728], ["Zr", 0.1433, 0.7287, 0.7506], ["Si", 0.8536, 0.8536, 0.9425], ["O", 0.4635, 0.4394, 0.6703], ["Zr", 0.4321, 0.0996, 0.7655], ["N", 0.7019, 0.8557, 0.9533], ["Si", 0.065, 0.9896, 0.8917], ["Zr", 0.4751, 0.671, 0.9268], ["O", 0.5031, 0.0033, 0.9578], ["O", 0.0023, 0.4881, 0.9568], ["O", 0.0133, 0.5645, 0.8946], ["Zr", 0.8487, 0.0116, 0.7015], ["Zr", 0.9884, 0.3462, 0.7554], ["O", 0.8918, 0.0618, 0.8502], ["Zr", 0.4407, 0.3372, 0.8103], ["Si", 0.9979, 0.8357, 0.6934], ["N", 0.649, 0.974, 0.7237], ["Zr", 0.3098, 0.0561, 0.7002], ["O", 0.8785, 0.29, 0.7917], ["Si", 0.734, 0.68, 0.7354], ["Si", 0.5275, 0.8598, 0.6958], ["O", 0.4836, 0.8097, 0.7767], ["Zr", 0.2192, 0.6591, 0.8764], ["Zr", 0.1348, 0.131, 0.7518], ["O", 0.8143, 0.512, 0.8136], ["O", 0.1365, 0.3423, 0.9608], ["O", 0.8405, 0.8162, 0.7147], ["O", 0.5016, 0.975, 0.6759], ["O", 0.3188, 0.8618, 0.8553], ["O", 0.138, 0.1561, 0.8945], ["O", 0.6572, 0.3742, 0.9574], ["O", 0.8177, 0.1337, 0.6729], ["O", 0.4133, 0.1552, 0.6644], ["Zr", 0.7059, 0.2607, 0.8105], ["O", 0.8226, 0.3249, 0.8517], ["O", 0.1192, 0.9029, 0.9112], ["Zr", 0.6593, 0.0083, 0.9336], ["O", 0.1011, 0.3262, 0.8497], ["O", 0.816, 0.81, 0.8239], ["O", 0.0943, 0.9804, 0.7189], ["O", 0.6083, 0.0654, 0.7807], ["O", 0.4447, 0.3644, 0.9038], ["O", 0.0079, 0.9892, 0.7876], ["Zr", 0.8697, 0.5171, 0.7053], ["Zr", 0.2935, 0.3518, 0.8806], ["N", 0.8518, 0.6938, 0.9483], ["O", 0.515, 0.5379, 0.9557], ["O", 0.7287, 0.1447, 0.8983], ["O", 0.5708, 0.7668, 0.8375], ["O", 0.6415, 0.8383, 0.6752], ["O", 0.1554, 0.8911, 0.6715], ["O", 0.2471, 0.7649, 0.913], ["O", 0.2713, 0.2291, 0.8382], ["O", 0.3705, 0.6859, 0.9597], ["O", 0.1033, 0.2658, 0.7819], ["Si", 0.3309, 0.3728, 0.6917], ["O", 0.0468, 0.7457, 0.7911], ["Zr", 0.465, 0.8905, 0.8238], ["Zr", 0.9155, 0.2298, 0.8734], ["Zr", 0.6611, 0.1804, 0.6995], ["O", 0.4383, 0.539, 0.7942], ["O", 0.3357, 0.4765, 0.7182], ["O", 0.2903, 0.9267, 0.7398], ["O", 0.0746, 0.6637, 0.8442], ["Si", 0.8432, 0.8568, 0.7898], ["N", 0.3079, 0.1863, 0.7779], ["Si", 0.8834, 0.613, 0.7845], ["O", 0.599, 0.0811, 0.8397], ["O", 0.4425, 0.4855, 0.8468], ["O", 0.7233, 0.3538, 0.6727]]}, "structure_after_r2scan": {"lattice_angstrom": [[9.567, 5.524, 0.0], [-9.567, 5.524, 0.0], [0.0, 0.0, 44.489]], "sites_fractional": [["Ga", 0.9995, 0.5001, 0.6325], ["Ga", 0.1608, 0.8367, 0.6316], ["Ga", 0.9942, 0.9932, 0.6307], ["Ga", 0.1666, 0.3349, 0.6304], ["Ga", 0.3364, 0.6707, 0.6274], ["Ga", 0.341, 0.1656, 0.6286], ["Ga", 0.4946, 0.4927, 0.6313], ["Ga", 0.6617, 0.831, 0.6324], ["Ga", 0.4933, 0.9955, 0.6313], ["Ga", 0.6674, 0.335, 0.6321], ["Ga", 0.8351, 0.6671, 0.6314], ["Ga", 0.8284, 0.1614, 0.6317], ["N", 0.1645, 0.6687, 0.6174], ["N", 0.3297, 0.9924, 0.6151], ["N", 0.1667, 0.1651, 0.6185], ["N", 0.3324, 0.4999, 0.6156], ["N", 0.5027, 0.8365, 0.6152], ["N", 0.5048, 0.3353, 0.6151], ["N", 0.6635, 0.6639, 0.6188], ["N", 0.8293, 0.9964, 0.6166], ["N", 0.6622, 0.1641, 0.6178], ["N", 0.8348, 0.5001, 0.6169], ["N", 0.9968, 0.832, 0.615], ["N", 0.9969, 0.3307, 0.6178], ["Ga", 0.1655, 0.6673, 0.5729], ["Ga", 0.3329, 0.998, 0.5719], ["Ga", 0.1664, 0.1661, 0.573], ["Ga", 0.3338, 0.4998, 0.5719], ["Ga", 0.5015, 0.8349, 0.5719], ["Ga", 0.5018, 0.3343, 0.572], ["Ga", 0.6665, 0.6665, 0.5735], ["Ga", 0.8324, 0.9993, 0.5727], ["Ga", 0.6657, 0.1664, 0.5732], ["Ga", 0.8336, 0.5001, 0.5729], ["Ga", 0.9998, 0.833, 0.572], ["Ga", 0.9992, 0.3331, 0.573], ["N", 0.0, 0.5, 0.5579], ["N", 0.1667, 0.8333, 0.5579], ["N", 0.0, 0.0, 0.5579], ["N", 0.1667, 0.3333, 0.5579], ["N", 0.3333, 0.6667, 0.5579], ["N", 0.3333, 0.1667, 0.5579], ["N", 0.5, 0.5, 0.5579], ["N", 0.6667, 0.8333, 0.5579], ["N", 0.5, 0.0, 0.5579], ["N", 0.6667, 0.3333, 0.5579], ["N", 0.8333, 0.6667, 0.5579], ["N", 0.8333, 0.1667, 0.5579], ["Ga", 0.0, 0.5, 0.5139], ["Ga", 0.1667, 0.8333, 0.5139], ["Ga", 0.0, 0.0, 0.5139], ["Ga", 0.1667, 0.3333, 0.5139], ["Ga", 0.3333, 0.6667, 0.5139], ["Ga", 0.3333, 0.1667, 0.5139], ["Ga", 0.5, 0.5, 0.5139], ["Ga", 0.6667, 0.8333, 0.5139], ["Ga", 0.5, 0.0, 0.5139], ["Ga", 0.6667, 0.3333, 0.5139], ["Ga", 0.8333, 0.6667, 0.5139], ["Ga", 0.8333, 0.1667, 0.5139], ["N", 0.1667, 0.6667, 0.4995], ["N", 0.3333, 1.0, 0.4995], ["N", 0.1667, 0.1667, 0.4995], ["N", 0.3333, 0.5, 0.4995], ["N", 0.5, 0.8333, 0.4995], ["N", 0.5, 0.3333, 0.4995], ["N", 0.6667, 0.6667, 0.4995], ["N", 0.8333, 1.0, 0.4995], ["N", 0.6667, 0.1667, 0.4995], ["N", 0.8333, 0.5, 0.4995], ["N", 0.0, 0.8333, 0.4995], ["N", 1.0, 0.3333, 0.4995], ["Ga", 0.1667, 0.6667, 0.4555], ["Ga", 0.3333, 1.0, 0.4555], ["Ga", 0.1667, 0.1667, 0.4555], ["Ga", 0.3333, 0.5, 0.4555], ["Ga", 0.5, 0.8333, 0.4555], ["Ga", 0.5, 0.3333, 0.4555], ["Ga", 0.6667, 0.6667, 0.4555], ["Ga", 0.8333, 1.0, 0.4555], ["Ga", 0.6667, 0.1667, 0.4555], ["Ga", 0.8333, 0.5, 0.4555], ["Ga", 0.0, 0.8333, 0.4555], ["Ga", 1.0, 0.3333, 0.4555], ["N", 0.0, 0.5, 0.4411], ["N", 0.1667, 0.8333, 0.4411], ["N", 0.0, 0.0, 0.4411], ["N", 0.1667, 0.3333, 0.4411], ["N", 0.3333, 0.6667, 0.4411], ["N", 0.3333, 0.1667, 0.4411], ["N", 0.5, 0.5, 0.4411], ["N", 0.6667, 0.8333, 0.4411], ["N", 0.5, 0.0, 0.4411], ["N", 0.6667, 0.3333, 0.4411], ["N", 0.8333, 0.6667, 0.4411], ["N", 0.8333, 0.1667, 0.4411], ["Ga", 0.0, 0.5, 0.3972], ["Ga", 0.1667, 0.8333, 0.3972], ["Ga", 0.0, 0.0, 0.3972], ["Ga", 0.1667, 0.3333, 0.3972], ["Ga", 0.3333, 0.6667, 0.3972], ["Ga", 0.3333, 0.1667, 0.3972], ["Ga", 0.5, 0.5, 0.3972], ["Ga", 0.6667, 0.8333, 0.3972], ["Ga", 0.5, 0.0, 0.3972], ["Ga", 0.6667, 0.3333, 0.3972], ["Ga", 0.8333, 0.6667, 0.3972], ["Ga", 0.8333, 0.1667, 0.3972], ["N", 0.1667, 0.6667, 0.3828], ["N", 0.3333, 1.0, 0.3828], ["N", 0.1667, 0.1667, 0.3828], ["N", 0.3333, 0.5, 0.3828], ["N", 0.5, 0.8333, 0.3828], ["N", 0.5, 0.3333, 0.3828], ["N", 0.6667, 0.6667, 0.3828], ["N", 0.8333, 1.0, 0.3828], ["N", 0.6667, 0.1667, 0.3828], ["N", 0.8333, 0.5, 0.3828], ["N", 0.0, 0.8333, 0.3828], ["N", 1.0, 0.3333, 0.3828], ["H", 0.3333, 1.0, 0.3598], ["H", 0.1667, 0.1667, 0.3598], ["H", 0.3333, 0.5, 0.3598], ["H", 0.5, 0.8333, 0.3598], ["H", 0.6667, 0.6667, 0.3598], ["H", 0.6667, 0.1667, 0.3598], ["H", 0.8333, 0.5, 0.3598], ["H", 0.0, 0.8333, 0.3598], ["H", 1.0, 0.3333, 0.3598], ["Ga", 0.0007, 0.5001, 0.0013], ["Ga", 0.1654, 0.8319, 0.0039], ["Ga", 0.0005, 0.0011, 0.9998], ["Ga", 0.166, 0.3349, 0.0009], ["Ga", 0.3362, 0.6687, 0.9999], ["Ga", 0.3313, 0.1644, 0.9993], ["Ga", 0.4993, 0.5038, 0.998], ["Ga", 0.6704, 0.8359, 0.9974], ["Ga", 0.4987, 0.9996, 0.0009], ["Ga", 0.664, 0.338, 0.9976], ["Ga", 0.8349, 0.6696, 0.9953], ["Ga", 0.8343, 0.1698, 0.0013], ["N", 0.1678, 0.6637, 0.0152], ["N", 0.3342, 0.9995, 0.0155], ["N", 0.1663, 0.1673, 0.0139], ["N", 0.334, 0.5006, 0.0142], ["N", 0.5052, 0.8363, 0.0141], ["N", 0.4965, 0.335, 0.0132], ["N", 0.6697, 0.6687, 0.0126], ["N", 0.8336, 0.0029, 0.0143], ["N", 0.6656, 0.171, 0.0131], ["N", 0.8342, 0.5042, 0.0126], ["N", 0.9971, 0.8322, 0.0145], ["N", 0.9984, 0.3348, 0.0158], ["Ga", 0.1672, 0.6656, 0.0588], ["Ga", 0.3341, 0.0006, 0.0589], ["Ga", 0.1666, 0.1665, 0.058], ["Ga", 0.3341, 0.5001, 0.058], ["Ga", 0.5015, 0.8337, 0.058], ["Ga", 0.4994, 0.334, 0.0574], ["Ga", 0.6677, 0.6672, 0.057], ["Ga", 0.8329, 0.9998, 0.058], ["Ga", 0.6665, 0.1679, 0.0578], ["Ga", 0.8331, 0.5014, 0.0573], ["Ga", 0.9981, 0.8324, 0.0582], ["Ga", 0.9999, 0.3336, 0.059], ["N", 0.0, 0.5, 0.0728], ["N", 0.1667, 0.8333, 0.0728], ["N", 0.0, 0.0, 0.0728], ["N", 0.1667, 0.3333, 0.0728], ["N", 0.3333, 0.6667, 0.0728], ["N", 0.3333, 0.1667, 0.0728], ["N", 0.5, 0.5, 0.0728], ["N", 0.6667, 0.8333, 0.0728], ["N", 0.5, 0.0, 0.0728], ["N", 0.6667, 0.3333, 0.0728], ["N", 0.8333, 0.6667, 0.0728], ["N", 0.8333, 0.1667, 0.0728], ["Ga", 0.0, 0.5, 0.1168], ["Ga", 0.1667, 0.8333, 0.1168], ["Ga", 0.0, 0.0, 0.1168], ["Ga", 0.1667, 0.3333, 0.1168], ["Ga", 0.3333, 0.6667, 0.1168], ["Ga", 0.3333, 0.1667, 0.1168], ["Ga", 0.5, 0.5, 0.1168], ["Ga", 0.6667, 0.8333, 0.1168], ["Ga", 0.5, 0.0, 0.1168], ["Ga", 0.6667, 0.3333, 0.1168], ["Ga", 0.8333, 0.6667, 0.1168], ["Ga", 0.8333, 0.1667, 0.1168], ["N", 0.1667, 0.6667, 0.1311], ["N", 0.3333, 1.0, 0.1311], ["N", 0.1667, 0.1667, 0.1311], ["N", 0.3333, 0.5, 0.1311], ["N", 0.5, 0.8333, 0.1311], ["N", 0.5, 0.3333, 0.1311], ["N", 0.6667, 0.6667, 0.1311], ["N", 0.8333, 1.0, 0.1311], ["N", 0.6667, 0.1667, 0.1311], ["N", 0.8333, 0.5, 0.1311], ["N", 0.0, 0.8333, 0.1311], ["N", 1.0, 0.3333, 0.1311], ["Ga", 0.1667, 0.6667, 0.1751], ["Ga", 0.3333, 1.0, 0.1751], ["Ga", 0.1667, 0.1667, 0.1751], ["Ga", 0.3333, 0.5, 0.1751], ["Ga", 0.5, 0.8333, 0.1751], ["Ga", 0.5, 0.3333, 0.1751], ["Ga", 0.6667, 0.6667, 0.1751], ["Ga", 0.8333, 1.0, 0.1751], ["Ga", 0.6667, 0.1667, 0.1751], ["Ga", 0.8333, 0.5, 0.1751], ["Ga", 0.0, 0.8333, 0.1751], ["Ga", 1.0, 0.3333, 0.1751], ["N", 0.0, 0.5, 0.1895], ["N", 0.1667, 0.8333, 0.1895], ["N", 0.0, 0.0, 0.1895], ["N", 0.1667, 0.3333, 0.1895], ["N", 0.3333, 0.6667, 0.1895], ["N", 0.3333, 0.1667, 0.1895], ["N", 0.5, 0.5, 0.1895], ["N", 0.6667, 0.8333, 0.1895], ["N", 0.5, 0.0, 0.1895], ["N", 0.6667, 0.3333, 0.1895], ["N", 0.8333, 0.6667, 0.1895], ["N", 0.8333, 0.1667, 0.1895], ["Ga", 0.0, 0.5, 0.2335], ["Ga", 0.1667, 0.8333, 0.2335], ["Ga", 0.0, 0.0, 0.2335], ["Ga", 0.1667, 0.3333, 0.2335], ["Ga", 0.3333, 0.6667, 0.2335], ["Ga", 0.3333, 0.1667, 0.2335], ["Ga", 0.5, 0.5, 0.2335], ["Ga", 0.6667, 0.8333, 0.2335], ["Ga", 0.5, 0.0, 0.2335], ["Ga", 0.6667, 0.3333, 0.2335], ["Ga", 0.8333, 0.6667, 0.2335], ["Ga", 0.8333, 0.1667, 0.2335], ["N", 0.1667, 0.6667, 0.2479], ["N", 0.3333, 1.0, 0.2479], ["N", 0.1667, 0.1667, 0.2479], ["N", 0.3333, 0.5, 0.2479], ["N", 0.5, 0.8333, 0.2479], ["N", 0.5, 0.3333, 0.2479], ["N", 0.6667, 0.6667, 0.2479], ["N", 0.8333, 1.0, 0.2479], ["N", 0.6667, 0.1667, 0.2479], ["N", 0.8333, 0.5, 0.2479], ["N", 0.0, 0.8333, 0.2479], ["N", 1.0, 0.3333, 0.2479], ["H", 0.3333, 1.0, 0.2708], ["H", 0.1667, 0.1667, 0.2708], ["H", 0.3333, 0.5, 0.2708], ["H", 0.5, 0.8333, 0.2708], ["H", 0.6667, 0.6667, 0.2708], ["H", 0.6667, 0.1667, 0.2708], ["H", 0.8333, 0.5, 0.2708], ["H", 0.0, 0.8333, 0.2708], ["H", 1.0, 0.3333, 0.2708], ["O", 0.625, 0.653, 0.9008], ["Zr", 0.0319, 0.6728, 0.9328], ["O", 0.8469, 0.1948, 0.9585], ["O", 0.5738, 0.6693, 0.7387], ["Zr", 0.3113, 0.9758, 0.9347], ["O", 0.7058, 0.4087, 0.8935], ["O", 0.4299, 0.0804, 0.9], ["Zr", 0.1474, 0.8485, 0.8305], ["O", 0.3624, 0.6946, 0.6687], ["O", 0.9455, 0.9458, 0.6709], ["O", 0.3045, 0.6368, 0.8311], ["O", 0.7423, 0.9207, 0.7751], ["Si", 0.4297, 0.601, 0.8286], ["O", 0.1647, 0.8069, 0.9631], ["Zr", 0.0667, 0.1552, 0.8237], ["N", 0.4887, 0.1516, 0.7239], ["O", 0.9628, 0.1584, 0.7308], ["Zr", 0.5927, 0.2065, 0.8778], ["O", 0.5638, 0.2864, 0.7845], ["O", 0.0275, 0.5108, 0.6745], ["O", 0.3049, 0.5414, 0.8944], ["O", 0.9794, 0.9754, 0.9593], ["Zr", 0.3867, 0.6084, 0.7544], ["Zr", 0.6237, 0.4799, 0.9275], ["O", 0.07, 0.9528, 0.8555], ["N", 0.1554, 0.5397, 0.7437], ["Zr", 0.7359, 0.7934, 0.8673], ["Si", 0.6129, 0.9353, 0.7613], ["O", 0.8231, 0.3102, 0.723], ["O", 0.8336, 0.6849, 0.8694], ["O", 0.701, 0.5286, 0.7217], ["Zr", 0.8573, 0.5283, 0.8608], ["O", 0.5471, 0.2884, 0.8406], ["O", 0.8852, 0.908, 0.9047], ["O", 0.0062, 0.3209, 0.9109], ["N", 0.0146, 0.713, 0.7168], ["Zr", 0.2062, 0.5546, 0.6965], ["O", 0.5492, 0.8524, 0.9043], ["O", 0.9086, 0.5233, 0.7591], ["N", 0.7933, 0.6972, 0.7709], ["O", 0.8774, 0.6775, 0.6717], ["Si", 0.997, 0.3329, 0.9465], ["O", 0.3163, 0.1183, 0.9597], ["O", 0.2663, 0.2221, 0.7095], ["O", 0.3147, 0.9215, 0.8011], ["O", 0.3797, 0.7416, 0.7188], ["O", 0.1913, 0.3699, 0.6726], ["Zr", 0.1283, 0.7217, 0.7509], ["Si", 0.8476, 0.8482, 0.9427], ["O", 0.4563, 0.4361, 0.6708], ["Zr", 0.4173, 0.0887, 0.7661], ["N", 0.6967, 0.8515, 0.9535], ["Si", 0.0564, 0.9826, 0.8918], ["Zr", 0.4675, 0.6647, 0.927], ["O", 0.4976, 0.9961, 0.958], ["O", 0.9977, 0.483, 0.9571], ["O", 0.0014, 0.5555, 0.8948], ["Zr", 0.8308, 1.0, 0.7015], ["Zr", 0.9724, 0.3341, 0.7553], ["O", 0.8849, 0.0572, 0.8508], ["Zr", 0.4303, 0.3301, 0.8107], ["Si", 0.9844, 0.8287, 0.6935], ["N", 0.6312, 0.9607, 0.7228], ["Zr", 0.2943, 0.05, 0.7006], ["O", 0.8652, 0.2832, 0.7918], ["Si", 0.7201, 0.671, 0.7356], ["Si", 0.503, 0.8389, 0.6927], ["O", 0.4703, 0.8006, 0.777], ["Zr", 0.207, 0.648, 0.8762], ["Zr", 0.1197, 0.1228, 0.7523], ["O", 0.8005, 0.5041, 0.8137], ["O", 0.1323, 0.3381, 0.961], ["O", 0.825, 0.8073, 0.7148], ["O", 0.4916, 0.9688, 0.6748], ["O", 0.3081, 0.8512, 0.8553], ["O", 0.1283, 0.1488, 0.895], ["O", 0.6534, 0.3698, 0.9577], ["O", 0.809, 0.1284, 0.6729], ["O", 0.4016, 0.1518, 0.6655], ["Zr", 0.6923, 0.251, 0.8103], ["O", 0.8102, 0.3163, 0.8516], ["O", 0.1116, 0.8966, 0.9114], ["Zr", 0.6537, 0.0027, 0.9336], ["O", 0.0924, 0.3196, 0.8498], ["O", 0.8006, 0.8034, 0.8241], ["O", 0.0791, 0.9748, 0.7186], ["O", 0.5948, 0.0559, 0.7804], ["O", 0.4344, 0.3592, 0.9049], ["O", 0.9923, 0.9814, 0.7879], ["Zr", 0.8563, 0.5088, 0.7054], ["Zr", 0.2845, 0.3451, 0.8811], ["N", 0.846, 0.689, 0.9488], ["O", 0.5094, 0.5328, 0.9563], ["O", 0.7221, 0.1384, 0.8985], ["O", 0.5568, 0.7583, 0.8385], ["O", 0.6345, 0.8336, 0.6747], ["O", 0.1452, 0.8845, 0.6718], ["O", 0.2368, 0.7549, 0.9129], ["O", 0.2618, 0.2225, 0.8389], ["O", 0.364, 0.6817, 0.9598], ["O", 0.0894, 0.2571, 0.7822], ["Si", 0.3225, 0.3683, 0.6919], ["O", 0.0334, 0.738, 0.7917], ["Zr", 0.4546, 0.8818, 0.8239], ["Zr", 0.9084, 0.226, 0.8733], ["Zr", 0.6449, 0.1695, 0.6994], ["O", 0.4268, 0.5318, 0.7947], ["O", 0.3263, 0.4711, 0.7184], ["O", 0.2703, 0.921, 0.7406], ["O", 0.0625, 0.6548, 0.8445], ["Si", 0.8282, 0.8486, 0.7899], ["N", 0.2931, 0.1774, 0.7786], ["Si", 0.8703, 0.6052, 0.7846], ["O", 0.5869, 0.0718, 0.8398], ["O", 0.4347, 0.4791, 0.8475], ["O", 0.7129, 0.3473, 0.6729]]}, "definitions": "The barrier for holes is the channel's valence edge less the insulator's, and that for electrons is the insulator's conduction edge less the channel's. By our own rule, the glass's valence edge passes over one filled level for every 20 anions, which in oxides usually puts it 0.2 to 0.7 eV under the highest, and with nitrogen can put it further. Its conduction edge passes over up to as many empty levels that are spread over fewer than ten atoms.", "run_times": ["r²SCAN and HSE06 on the channel's crystal (4 atoms): 11 s on 16 vCPUs (Intel Xeon).", "melt, quench and vibrations of the glass with PET-MAD, 6 runs (105 atoms): 953 to 1,936 s each on 4 vCPUs (AMD EPYC, Intel Xeon).", "r²SCAN relaxation of the glass in the DFT code, 6 runs (105 atoms): 197 to 907 s each on 16 vCPUs (AMD EPYC, Intel Xeon).", "levels of the glass in the DFT code, once with HSE06 and twice with dielectric-dependent PBE0, 6 runs (105 atoms): 199 to 550 s each on 16 vCPUs (AMD EPYC, Intel Xeon).", "melt and quench of the insulator on the channel with PET-MAD, 10 runs (284 atoms): 659 to 1,683 s each on 16 vCPUs (AMD EPYC, Intel Xeon).", "r²SCAN relaxation of the stack in the DFT code, 10 runs (374 atoms): 329 to 1,297 s each on 16 vCPUs (Intel Xeon)."]}